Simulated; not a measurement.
{"formula": "Mg5MnI12", "space_group": "C2/m", "property": "relaxed structure and formation energy", "method": {"name": "r²SCAN+U+rVV10 (U = 1.7 eV on Mn)", "program": "our DFT code", "known_error": "On oxides and halides with a U in our tests, it missed measured formation enthalpies by 0.03 eV per atom and volumes by 2% on average. Its competing phases and elements may have used any of our builds. Put on one zero, their energies agreed within 0.13 meV per atom in nine of ten, but about one magnetic run in fifty ended in another state."}, "notes": ["A learned potential took the relaxation's first steps, and DFT finished it. No distortion of lower symmetry was looked for, except any that an order of spins or orbitals brings, so the crystal may be unstable against one.", "The values with spin–orbit coupling rest on a further run, with no atom moved and the spins started along c. All the others leave it out. In our tests on six compounds, our DFT code and VASP differed by 0.01 eV per atom on average in the coupling's effect on the formation energy.", "The hull is built from a list of measured and predicted phases of these elements, in the same method. Most of those were relaxed by a learned potential and then loosely by DFT, which in a few left the potential's cell as it was.", "The energies of the metals with a U, and of O₂, F₂ and Cl₂, each have a shift that is fitted to measured formation enthalpies.", "A label such as Mg1 counts that element's sites, in the structure's order.", "The formation energy is relative to hcp Mg, Mn's fitted energy and solid I₂.", "Our list of phases has no other structure of this formula, so none was compared.", "In our tests on five chlorides and bromides, the gap in r²SCAN with a U was up to 1.5 eV too narrow.", "With spin–orbit coupling a gap in r²SCAN+U+rVV10 is usually too narrow, so it needn't be nearer the real one than the gap without.", "r²SCAN+U+rVV10 can choose the wrong magnetic order, or give one to a crystal that really has none."], "caution": "Some of these results are doubtful; see the notes after them.", "structure": {"cell": {"a": 7.191, "b": 12.459, "c": 13.974, "beta": 99.87}, "sites": [["Mg", "2a", 0, 0, 0], ["Mg", "4g", 0, 0.3333, 0], ["Mg", "4h", 0, 0.1667, 0.5], ["Mn", "2d", 0, 0.5, 0.5], ["I", "4i", 0.2072, 0, 0.6211], ["I", "4i", 0.3737, 0, 0.1213], ["I", "8j", 0.2069, 0.3334, 0.6211], ["I", "8j", 0.1263, 0.1667, 0.8788]], "relaxed_in": "r²SCAN+U+rVV10 (U = 1.7 eV on Mn)", "before_relaxation": {"source": "a calculated one from the Alexandria database", "space_group": "C2/m", "cell": {"a": 7.268, "b": 12.588, "c": 15.835, "beta": 90.04}, "sites": [["Mg", "2a", 0, 0, 0], ["Mg", "4g", 0, 0.3334, 0], ["Mg", "4h", 0, 0.1665, 0.5], ["Mn", "2d", 0, 0.5, 0.5], ["I", "4i", 0.1691, 0, 0.6053], ["I", "4i", 0.3337, 0, 0.106], ["I", "8j", 0.1651, 0.3348, 0.605], ["I", "8j", 0.1663, 0.1667, 0.8941]]}}, "values": {"formation_energy_eV_per_atom": -1.16, "energy_above_hull_meV_per_atom": 0, "band_gap_eV": 3.47, "density_g_per_cm3": 4.58, "volume_Å3_per_atom": 34.26, "magnetic_order": "antiferromagnetic", "kind_of_order_is_decided_in_this_method": false, "net_moment_μB_per_formula_unit": 0.0, "formation_energy_with_spin_orbit_eV_per_atom": -1.142, "band_gap_with_spin_orbit_eV": 3.29, "dimensions_of_bonding": 2, "is_polar": false, "nearest_neighbours_Å": {"Mg–I": 2.92, "Mn–I": 2.92}, "neighbours": {"Mg1, Mg2 and Mg3": "6 I at 2.92 Å [MgI₆ octahedron]", "Mn": "6 I at 2.92 Å [MnI₆ octahedron]", "I1 and I3": "1 Mn at 2.92 Å and 2 Mg at 2.92 Å", "I2 and I4": "3 Mg at 2.92 Å"}, "lowest_mixture_of_other_formulas": [{"formula": "MgI2", "space_group": "P-3m1", "share_of_atoms": 0.8, "formation_energy_eV_per_atom": -1.223, "structure_is_from": "the Materials Project"}, {"formula": "MgMn5I12", "space_group": "C2/m", "share_of_atoms": 0.2, "formation_energy_eV_per_atom": -0.91, "structure_is_by_analogy": true}], "energy_above_that_mixture_meV_per_atom": 0}, "notes_on_the_results": {"notes": ["Through their 6 I, Mg1 and Mg2 each share edges with 6 Mg. Through its 6 I, Mg3 shares edges with 3 Mg and 3 Mn. Through its 6 I, Mn shares edges with 6 Mg.", "The strongest bonds, judged by their lengths, form layers, and the shortest contact between those is I–I at 4.28 Å.", "The magnetic order is undecided, since the lowest states are too close to rank with confidence. The spins lie 7.2 Å or more apart and hardly couple, so they would be paramagnetic at all but the lowest temperatures.", "Occupations of the d shells' natural orbitals, out of 1 for each spin, with U = 1.7 eV on Mn: Mn, majority 1.00 × 5 and minority 0.11 × 2, 0.02 × 3.", "Whether the band gap is direct is left open, since the calculated cell, of 36 atoms, is nearly 6 copies of a smaller one, whose bands it folds together.", "Its band edges weren't searched for again with spin–orbit coupling, so its gap with that may be too wide."]}, "run_times": {"relaxation_and_ground_state": ["The learned potential PET-OMat, first guess at the structure, which DFT may not use (18 atoms): 6 s on 4 vCPUs (Intel Xeon).", "Our DFT code, r²SCAN+U+rVV10 single point, 15 runs (spin-polarised): from 7 s (18 atoms, 18 k-points, light settings) to 38 s (36 atoms, 16 k-points, light settings) on 16 vCPUs, summing to 4.0 min.", "Our DFT code, r²SCAN+U+rVV10 single point (18 atoms, 12 k-points, spin-polarised, light settings): 26 s on 4 vCPUs (Intel Xeon).", "Our DFT code, r²SCAN+U+rVV10 relaxation, 5 runs (spin-polarised): from 16 s (18 atoms, 16 k-points, 2 steps) to 65 s (18 atoms, 16 k-points, 8 steps) on 16 vCPUs, summing to 3.8 min.", "Our DFT code, r²SCAN+U+rVV10 single point with band energies, 5 runs (36 atoms, spin-polarised): from 48 s (6 k-points, bands at 11 k-points) to 2.3 min (40 k-points, bands at 57 k-points) on 16 vCPUs (Intel Xeon), summing to 8.5 min.", "Our DFT code, r²SCAN+U+rVV10+SOC single point with band energies (36 atoms, 6 k-points, bands at 11 k-points): 2.9 min on 16 vCPUs (Intel Xeon).", "Together these used 5.2 vCPU-hours."]}}